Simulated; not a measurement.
{"formula": "Li4Ta3NbO12", "space_group": "R3", "property": "band gap's change with temperature", "method": {"name": "the non-adiabatic theory of Allen, Heine and Cardona, with r²SCAN's electrons and harmonic phonons from displaced atoms in a supercell, and a learned potential's thermal expansion", "program": "VASP 6.6.1, with our DFT code for the Born charges, the electronic permittivity and the expansion's effect on the gap; UPET 0.3.1 for the learned potentials; phonopy 4.13.0 to test the phonons; and our own scripts for the force constants, the longest polar waves, Fröhlich's estimate and the expansion", "known_error": "In our tests on tetrahedral group IV, III–V and II–VI semiconductors, 12 slopes near 300 K were typically 12% off measurement, mostly too gentle, and 15 zero-point shifts 40% off (most against the values in Miglio et al., arXiv:2011.12765), mostly too large in size, but other crystals may err far more: in LiH the method missed nearly all of the gap's measured fall from 0 to 300 K."}, "notes": ["Each shift, and each change of the cell, is from the static crystal, whose atoms are at rest. A band edge's shift is positive upward in energy. The edges' wave vectors are the ground state's, and a real or warm crystal may order its valleys otherwise. Excitons, spin–orbit coupling and the phonons' anharmonicity are left out.", "The thermal expansion is by the quasi-harmonic approximation to first order, in the learned potential PET-OMAD, on a structure that the potential relaxed and DFT didn't. Its strains are put on the cell that is given, and DFT gives their effect on the gap.", "Such potentials' expansions are typically 10 to 20% off measurement, and sometimes far more, and they often err on which axis expands more.", "The phonons were calculated in one supercell, of 80 atoms and with one wave vector for its electrons, and interpolated to a mesh of 14×14×14, with a correction for longer polar waves.", "A broadening of the levels by 20 meV leaves the polar phonons' part of the slope unsure by about 20%, and usually too steep.", "The interpolation has the atoms' dipoles but not their quadrupoles, which overstates the piezoelectric coupling to sound, and can steepen the gap's fall by a few hundredths of a meV/K.", "With Ta, spin–orbit coupling can change an edge and its shift.", "Fröhlich's binding, αħω, is what the field of the polar phonons alone would give a carrier at its band edge, and is only for comparison. Its mass is the square of the mean of √m over directions and over the edge's bands, a polar phonon's energy from the edge.", "The gap at 300 K is the ground state's gap without spin–orbit coupling plus the shift, so it has that gap's error.", "The remaining notes are on the crystal's structure and ground state.", "In a wide-gap oxide of Ti, V, Nb, Ta, Mo or W, the gap in r²SCAN is typically 0 to 15% below the measured edge of absorption, by our tests."], "structure": {"cell": {"a": 5.136, "c": 27.638}, "sites": [["Li", "3a", 0, 0, 0], ["Li", "3a", 0, 0, 0.2489], ["Li", "3a", 0, 0, 0.4987], ["Li", "3a", 0, 0, 0.7482], ["Ta", "3a", 0, 0, 0.1405], ["Ta", "3a", 0, 0, 0.3905], ["Ta", "3a", 0, 0, 0.8904], ["Nb", "3a", 0, 0, 0.6402], ["O", "9b", 0.0459, 0.7025, 0.3567], ["O", "9b", 0.0469, 0.3439, 0.1067], ["O", "9b", 0.0469, 0.3436, 0.6066], ["O", "9b", 0.0471, 0.703, 0.8567]], "relaxed_in": "r²SCAN", "starting_structure": "an ordered model of a disordered alloy, made by putting other elements into a structure from the Materials Project or the Crystallography Open Database and relaxing it with the learned potential PET-OMat"}, "values": {"slope_at_300_K_meV_per_K": -1.07, "zero_point_shift_meV": -695, "shift_at_300_K_meV": -876, "change_from_0_to_300_K_meV": -181, "band_gap_at_300_K_in_r²SCAN_eV": 3.27, "by_vibrations_at_a_fixed_lattice": {"slope_at_300_K_meV_per_K": -0.96, "zero_point_shift_meV": -664, "shift_at_300_K_meV": -829}, "by_thermal_expansion": {"slope_at_300_K_meV_per_K": -0.1, "zero_point_shift_meV": -31, "shift_at_300_K_meV": -47}, "valence_edge_at_a_fixed_lattice": {"slope_at_300_K_meV_per_K": 0.52, "zero_point_shift_meV": 334, "shift_at_300_K_meV": 424}, "conduction_edge_at_a_fixed_lattice": {"slope_at_300_K_meV_per_K": -0.44, "zero_point_shift_meV": -330, "shift_at_300_K_meV": -406}, "frohlich_coupling": {"hole": 4.8, "electron": 3.4}, "frohlich_binding_meV": {"hole": 405, "electron": 284}, "frohlich_mass_m_e": {"hole": 4.1, "electron": 2.0}, "mean_electronic_permittivity": 4.7, "mean_static_permittivity": 36.7, "mean_polar_phonon_meV": 84, "mean_phonon_meV": 47, "rms_displacement_along_one_axis_pm": {"Li": {"0 K": 8.8, "300 K": 11.8}, "O": {"0 K": 5.5, "300 K": 7.6}, "Nb": {"0 K": 3.2, "300 K": 5.8}, "Ta": {"0 K": 2.7, "300 K": 5.6}}, "volume_change_in_a_learned_potential_percent": {"0 K": 1.18, "300 K": 1.75}, "axes_change_at_300_K_in_a_learned_potential_percent": {"a": 0.96, "c": -0.18}}, "measured": ["Measured on LiNb0.25Ta0.75O3 (alloy, R3c): band gap 4.18 eV (diffuse reflectance)."], "ground_state": {"method": "r²SCAN", "program": "our DFT code", "energy_above_hull_meV_per_atom": 1, "band_gap_eV": 4.15, "band_gap_with_spin_orbit_eV": 4.07, "magnetic_order": "none"}, "notes_on_the_results": {"notes": ["A second learned potential, PET-MAD, gives its own expansion, likewise of a structure that it relaxed, which moves the gap by −29 meV at 0 K and −45 meV at 300 K, with a slope of −0.098 meV/K.", "Halving that mesh moves the shifts at 0 and 300 K by 13 and 7 meV, and the slope by 0.02 meV/K.", "In VASP's runs for the vibrations, the gap between the wave vectors of the ground state's edges is 4.09 eV before any shift."]}, "run_times": {"this_property": ["Our DFT code, r²SCAN single point (20 atoms, 49 k-points): 11 s on 4 vCPUs (AMD EPYC).", "Our DFT code, r²SCAN single point, 7 runs (20 atoms, 242 k-points): 8 to 11 s each on 16 vCPUs (AMD EPYC), summing to 66 s.", "Our DFT code, r²SCAN DFPT permittivity and Born charges with their ground state (20 atoms, 49 k-points, 49-point k-mesh for the density and further k-points of its own for the field's response): 16 s on 16 vCPUs (AMD EPYC).", "The learned potential PET-OMAD, relaxation, and quasi-harmonic phonons in supercells (20-atom unit cell): 2.5 min on 4 vCPUs (Intel Xeon).", "Our DFT code, r²SCAN single point with band energies, 13 runs (20 atoms, 49 k-points): from 10 s (bands at 1 k-point) to 30 s (bands at 33 k-points) on 4 vCPUs, summing to 4.4 min.", "The learned potential PET-MAD, relaxation, and quasi-harmonic phonons in supercells (20-atom unit cell): 3.5 min on 4 vCPUs (AMD EPYC)."]}}